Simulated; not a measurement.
{"material": "amorphous As₁₇Ge₁₆Se₆₇", "family": "infrared chalcogenide glasses", "design": {"base": "Se", "second": "As", "second_percent": 17, "third": "Ge", "third_percent": 16, "fourth": null, "fourth_percent": 0}, "nominal_atomic_percent": {"As": 17.0, "Ge": 16.0, "Se": 67.0}, "method": "One cell of this glass, which learned potentials quenched from the melt and DFT then relaxed. One cell's values scatter about the glass's. The melts were cooled under a load, which was chosen to bring six trial glasses near their measured densities. So fast a quench leaves more disorder than a real glass has, and the composition may really crystallise or unmix. VASP then calculated the cells in r²SCAN+rVV10 at one k-point, without spin. A cell counts as relaxed if no force is over 0.15 eV/Å. A learned potential proposes how the ions follow a strain or a field, and directions in which it slides are pinned. That can leave one cell's modulus a fifth too high. The moduli are Voigt's averages, an upper bound. Neighbours are counted within 0.4 Å of the sum of their covalent radii but not across four-membered rings, and their means are over the atoms. The mean bond length averages each kind of bond's median. The formation energy is from the elements' crystals and molecules, whose runs had their own cutoff and k-meshes, with no correction. The electrons' responses are plain r²SCAN's. The spectrum is of independent electrons on a finer mesh, with the empty bands raised by HSE06's shift. Tauc's line is fitted where α is 100,000 to 400,000 per cm. The index is at 1550 nm, from that spectrum alone. The index leaves out the defects' absorption, below the Tauc gap or under 0.25 eV in r²SCAN. A nearly gapless cell's index can be a fifth from the others'.", "check_against_measurements": {"summary": "Against measurements on chalcogenide films and glasses, this method's mean error, and its root-mean-square error in a change, were: density 3% low and 4% (32 cases, and 1 with no value); Young's modulus 14% low and 20% (32 cases); index 7% high and 11% (18 cases); dielectric constant κ 4% high and 24% (8 cases, and 2 with no value); Tauc gap 22% low and 29% (27 cases). Over amorphous materials of all sorts, they were 1% high and 2% for 50 bond lengths, and 1% high and 13% for 53 coordination numbers. Between like materials the Tauc gap did no better than predicting no change. There were too few cases to judge dielectric constant κ. No formation energy or thermal conductivity was compared.", "properties": {"density": {"bar": "met", "least_change_taken_as_resolved": "10%"}, "Young's modulus": {"bar": "missed, with an error in a change of 20%, against a bar of 13% and 44% for predicting no change", "least_change_taken_as_resolved": "22%"}, "refractive index": {"bar": "missed, with an error in a change of 11%, against a bar of 3.5% and 22% for predicting no change", "least_change_taken_as_resolved": "13%"}, "mean bond length": {"bar": "missed, with an error in a change of 2.7% among films, against a bar of 2% and 22% for predicting no change", "least_change_taken_as_resolved": "4%"}, "mean coordination number": {"bar": "missed, with an error in a change of 13% (15% among films), against a bar of 10% and 69% for predicting no change", "least_change_taken_as_resolved": "17%"}}, "failed": {"Tauc gap, between like materials": "an error in a change of 29%, against a bar of 9% and 24% for predicting no change"}}, "atoms_in_the_cell": {"As": 18, "Ge": 16, "Se": 69}, "density_g_per_cm3": 4.265, "youngs_modulus_gpa": 14.586, "mean_coordination": 2.485, "mean_bond_length_angstrom": 2.397, "formation_energy_ev_per_atom": -0.121, "static_dielectric_constant": 8.449, "refractive_index": 2.562, "tauc_gap_ev": 1.713, "bulk_modulus_gpa": 12.361, "shear_modulus_gpa": 5.596, "electronic_dielectric_constant": 6.453, "hse06_gap_between_levels_at_gamma_ev": 2.009, "failures": [], "structure_from_the_learned_potential": {"cubic_cell_side_angstrom": 14.527, "positions_angstrom": {"As": [[9.527, 10.901, 5.007], [11.526, 1.05, 6.957], [14.172, 8.383, 2.722], [1.314, 5.237, 7.898], [10.78, 10.683, 14.162], [2.152, 14.278, 5.107], [4.061, 0.755, 7.597], [7.758, 4.837, 9.012], [8.275, 9.425, 12.125], [5.705, 11.435, 5.344], [1.111, 13.128, 11.294], [2.093, 10.919, 3.224], [8.945, 5.875, 14.468], [5.925, 8.334, 9.843], [11.222, 7.999, 4.928], [10.899, 3.469, 3.501], [12.977, 0.826, 3.599], [11.216, 13.543, 9.588]], "Ge": [[3.606, 1.988, 14.074], [0.195, 3.888, 4.461], [12.938, 6.088, 10.025], [14.318, 9.108, 8.687], [4.919, 13.418, 0.387], [11.135, 9.347, 10.356], [12.285, 14.093, 0.368], [6.234, 6.758, 1.429], [7.631, 12.363, 2.811], [1.229, 9.742, 6.035], [2.346, 11.345, 13.561], [3.718, 5.604, 13.872], [7.866, 4.662, 5.324], [3.345, 5.759, 10.819], [10.167, 4.498, 11.62], [11.197, 2.403, 0.118]], "Se": [[14.175, 8.022, 6.543], [3.06, 9.166, 4.677], [1.509, 5.696, 3.636], [6.103, 13.936, 7.592], [8.077, 8.037, 0.666], [3.412, 0.448, 1.36], [12.782, 10.764, 9.361], [5.241, 5.153, 12.105], [10.016, 13.744, 7.521], [5.637, 4.755, 4.472], [11.705, 10.233, 5.706], [4.219, 11.156, 0.503], [0.496, 2.002, 3.06], [11.092, 7.282, 9.137], [1.031, 9.372, 13.745], [1.624, 3.443, 6.322], [6.939, 4.657, 0.609], [4.191, 7.575, 0.526], [11.804, 8.129, 2.561], [9.885, 3.708, 9.392], [0.2, 7.593, 10.46], [0.5, 6.411, 1.644], [1.145, 13.375, 13.69], [6.922, 9.783, 6.693], [9.399, 2.875, 13.192], [7.159, 13.835, 1.031], [1.754, 5.909, 12.614], [9.375, 5.363, 3.623], [1.804, 2.154, 12.481], [13.357, 14.463, 5.802], [2.957, 11.515, 11.273], [8.231, 6.21, 7.113], [5.873, 9.535, 11.934], [8.644, 6.231, 12.07], [3.571, 7.817, 9.648], [9.927, 11.87, 2.748], [12.474, 4.335, 5.147], [12.579, 0.973, 9.121], [2.226, 0.722, 10.702], [1.719, 10.415, 8.252], [8.967, 8.639, 4.368], [2.398, 13.55, 7.409], [11.936, 4.216, 1.484], [9.701, 14.249, 11.33], [6.58, 3.043, 7.884], [10.303, 0.544, 1.288], [13.564, 13.402, 2.264], [8.543, 11.356, 13.484], [3.489, 3.896, 0.949], [11.537, 8.914, 12.672], [7.151, 13.359, 4.888], [4.115, 1.182, 5.222], [8.115, 2.464, 6.209], [5.714, 10.408, 8.65], [13.124, 1.434, 13.679], [9.028, 10.297, 9.921], [2.84, 4.002, 9.316], [0.25, 11.45, 4.716], [6.276, 10.412, 3.184], [12.088, 12.473, 13.176], [5.673, 1.629, 12.953], [5.913, 6.968, 3.807], [4.946, 13.941, 12.601], [13.634, 4.41, 8.518], [8.002, 0.922, 10.301], [13.964, 9.933, 0.842], [3.491, 12.81, 3.706], [6.442, 13.719, 9.884], [12.431, 5.021, 12.11]]}}, "structure_relaxed_by_dft": {"cubic_cell_side_angstrom": 14.58, "positions_angstrom": {"As": [[9.66, 11.035, 5.043], [11.464, 0.782, 7.031], [14.401, 8.378, 2.684], [1.237, 5.271, 7.92], [10.746, 10.674, 14.32], [2.141, 14.155, 5.046], [4.133, 0.796, 7.492], [7.8, 4.853, 8.965], [8.264, 9.495, 12.166], [5.772, 11.3, 5.367], [1.087, 13.289, 11.26], [2.315, 10.774, 3.203], [8.993, 5.873, 14.437], [5.901, 8.383, 9.886], [11.397, 8.132, 5.015], [10.936, 3.545, 3.468], [12.909, 0.69, 3.729], [11.131, 13.443, 9.836]], "Ge": [[3.628, 2.035, 14.121], [0.12, 3.846, 4.508], [12.925, 6.132, 10.028], [14.342, 9.139, 8.724], [4.95, 13.52, 0.38], [11.154, 9.424, 10.451], [12.272, 14.119, 0.433], [6.331, 6.804, 1.452], [7.643, 12.375, 2.795], [1.272, 9.756, 6.076], [2.382, 11.463, 13.536], [3.74, 5.66, 13.956], [7.946, 4.666, 5.279], [3.301, 5.849, 10.88], [10.192, 4.525, 11.615], [11.257, 2.426, 0.105]], "Se": [[14.214, 8.068, 6.565], [3.162, 9.109, 4.834], [1.481, 5.597, 3.614], [6.126, 13.981, 7.559], [8.171, 8.047, 0.614], [3.411, 0.476, 1.344], [12.853, 10.798, 9.496], [5.219, 5.218, 12.138], [9.985, 13.536, 7.721], [5.716, 4.813, 4.455], [11.831, 10.384, 5.784], [4.232, 11.262, 0.454], [0.362, 1.912, 3.162], [11.094, 7.383, 9.181], [1.126, 9.442, 13.752], [1.553, 3.43, 6.385], [6.994, 4.687, 0.613], [4.243, 7.589, 0.632], [12.011, 8.262, 2.657], [9.95, 3.765, 9.38], [0.173, 7.583, 10.476], [0.521, 6.324, 1.603], [1.141, 13.471, 13.67], [7.127, 9.812, 6.764], [9.455, 2.919, 13.229], [7.171, 13.926, 1.085], [1.771, 6.047, 12.723], [9.446, 5.454, 3.594], [1.781, 2.188, 12.58], [13.351, 14.291, 5.881], [2.923, 11.644, 11.231], [8.336, 6.207, 7.072], [5.862, 9.645, 11.943], [8.636, 6.237, 12.048], [3.536, 7.913, 9.713], [9.979, 12.026, 2.743], [12.474, 4.421, 5.134], [12.476, 0.812, 9.201], [2.188, 0.851, 10.731], [1.639, 10.517, 8.282], [9.145, 8.776, 4.365], [2.428, 13.678, 7.421], [12.011, 4.254, 1.449], [9.529, 14.281, 11.451], [6.693, 3.036, 7.824], [10.333, 0.618, 1.343], [13.562, 13.403, 2.307], [8.517, 11.362, 13.636], [3.507, 3.935, 0.959], [11.458, 8.913, 12.775], [7.14, 13.296, 4.902], [3.992, 1.159, 5.101], [8.256, 2.473, 6.163], [5.785, 10.436, 8.634], [13.162, 1.365, 13.758], [9.09, 10.444, 9.998], [2.754, 4.087, 9.394], [0.371, 11.353, 4.58], [6.333, 10.378, 3.133], [12.061, 12.465, 13.331], [5.684, 1.705, 12.982], [6.11, 7.036, 3.845], [5.028, 14.034, 12.65], [13.609, 4.448, 8.52], [8.023, 1.002, 10.26], [14.089, 9.925, 0.799], [3.61, 12.73, 3.732], [6.284, 14.002, 9.893], [12.447, 5.056, 12.113]]}}, "run_times": ["melt and quench on a learned NEP in LAMMPS, and an anneal on PET-MAD-S 1.6, 6 runs (97 to 103 atoms): 1,242 to 1,431 s each on 4 vCPUs (AMD EPYC).", "r²SCAN+rVV10 relaxation in VASP, 6 runs (97 to 103 atoms): 493 to 4,896 s each on 16 vCPUs (AMD EPYC, Intel Xeon).", "r²SCAN response to a field in VASP, 4 runs (97 to 103 atoms): 1,890 to 2,757 s each on 16 vCPUs (AMD EPYC).", "r²SCAN+rVV10 force constants in VASP, 4 runs (97 to 103 atoms): 603 to 766 s each on 16 vCPUs (AMD EPYC, Intel Xeon).", "r²SCAN+rVV10 elastic constants in VASP, 6 runs (97 to 103 atoms): 705 to 1,180 s each on 16 vCPUs (AMD EPYC, Intel Xeon).", "HSE06 levels in VASP, 4 runs (97 to 103 atoms): 211 to 236 s each on 16 vCPUs (AMD EPYC, Intel Xeon).", "r²SCAN optical spectrum in VASP, 4 runs (97 to 103 atoms): 424 to 790 s each on 16 vCPUs (AMD EPYC, Intel Xeon)."]}